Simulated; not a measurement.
{"formula": "Ba2ZnGa3Sn4", "space_group": "P-4m2", "property": "plasma frequency and Fermi velocity", "method": {"name": "r²SCAN", "program": "The DFT code and BoltzTraP2 26.3.1", "known_error": "In our tests on 28 metals, its plasma frequencies missed the measured ones by 13% in the median and were mostly too high, most of all in the magnets Fe and FeSn, at 1.7 and 2.6 times the measured."}, "notes": ["BoltzTraP2 interpolated the bands from 525 irreducible k-points. The sums over the Fermi surface are at 300 K, without spin–orbit coupling. The plasma frequency is Drude's, unscreened. All electrons are taken to have one mean free path λ, which isn't calculated. Correlations that make electrons heavier are left out.", "The remaining notes are on the crystal's structure and ground state.", "r²SCAN puts grey tin, the reference for Sn, about 0.1 eV per atom too far below white tin, the metal (against the real difference in Mehl et al., arXiv:2010.07168). So a metal's formation energy can be about 0.1 eV too high for each Sn atom, as our fit to measured intermetallics also finds, with a wide scatter. That changes its energy above the hull only where elemental Sn is a competing phase."], "values": {"plasma_frequency_eV": 4.8, "rms_fermi_velocity_1e5_m_per_s": 9.5, "resistivity_times_mean_free_path_1e-16_ohm_m2": 23.0, "lowest_plasma_frequency_eV": 1.29, "highest_plasma_frequency_eV": 5.8, "resistivity_times_mean_free_path_along_best_axis_1e-16_ohm_m2": 16.2, "resistivity_times_mean_free_path_along_worst_axis_1e-16_ohm_m2": 142}, "structure": {"cell": {"a": 5.027, "c": 10.639}, "sites": [["Ba", "2g", 0, 0.5, 0.2412], ["Zn", "1a", 0, 0, 0], ["Ga", "1b", 0.5, 0.5, 0], ["Ga", "2g", 0, 0.5, 0.6228], ["Sn", "1c", 0.5, 0.5, 0.5], ["Sn", "1d", 0, 0, 0.5], ["Sn", "2g", 0, 0.5, 0.8775]], "relaxed_in": "r²SCAN", "starting_structure": "a calculated one from the Alexandria database"}, "ground_state": {"method": "r²SCAN", "program": "dft", "energy_above_hull_meV_per_atom": 29, "magnetic_order": "none"}, "notes_on_the_results": {"notes": ["The plasma frequency is 5.80 eV in the ab plane and 1.29 along c, with a root mean square of 4.80. On their own k-mesh, these sums have 0.26 states per eV and atom at the Fermi level.", "The resistivity times λ is 16.2 × 10⁻¹⁶ Ω m² in the ab plane and 142 along c, with a harmonic mean of 23.0."]}, "run_times": {"this_property": ["r²SCAN single point with band energies (10 atoms, 192 k-points, bands at 40 k-points): 23 s on 4 vCPUs (AMD EPYC).", "r²SCAN single point with band energies, 6 runs (10 atoms, 192 k-points): from 14 s (bands at 195 k-points) to 29 s (bands at 525 k-points) on 16 vCPUs (AMD EPYC), summing to 2.3 min.", "BoltzTraP2, band interpolation and Boltzmann transport, 4 runs (10 atoms): from 7 s (5 bands, 40 irreducible k-points) to 8 s (7 bands, 525 irreducible k-points) on 4 vCPUs (AMD EPYC), summing to 30 s.", "Together these used 40 vCPU-minutes."]}}